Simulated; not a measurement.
{"material": "amorphous SiO₂/largely crystalline HfO₂ with an oxide layer of 75% In and 25% Ca", "family": "dipole layers between amorphous silica and largely crystalline hafnia", "design": {"dopant": "Ca", "codopant": "In", "share": 75}, "added_cations_1e14_per_cm2": {"Ca": 1.81, "In": 5.44}, "method": "Learned potentials made this structure. NEP89 quenched the two films, and PET-MAD relaxed them, and then, with every mass set to 25 u, melted the middle of the stack at 5000 K, held it at 3200 K for 4.5 ps, cooled it to 1400 K in 9 ps and then to 100 K, and relaxed it. r²SCAN at 500 eV (PAW, Γ point, dipole correction) then relaxed it for up to 12 steps, towards 0.12 eV/Å. Atoms tagged 0 stayed where the potentials put them, and those tagged 2 moved as one body. The undoped stacks' and crystalline oxides' values were calculated beforehand in the DFT code, with the same PAW files. A threshold shift is the vacuum step of a blank, which is the same stack with a layer of HfO₂, less this stack's.", "check_against_measurements": "This method missed its check: for six elements, differences between mean shifts were 0.32 V off, where 0.25 was allowed and predicting no change gives 0.44. That supports a large change's direction, and not its size. The other quantities are unchecked. No measured shift was compared for Ca. No measured shift was compared for In.", "limits": "There is no silicon channel, gate metal or fixed charge, and the layer was put at the interface by hand. The potentials have no explicit long-range electrostatics. PET-MAD's energies favour large dipoles more than r²SCAN's do, so it probably exaggerates differences between layers. The slab's free faces can set its gap. The melt's height is fixed by an assumed volume for each oxide, which the added thickness mostly repeats.", "note": "This is one small glass. Its step scatters from glass to glass by 0.6 to 1.2 V, depending on the layer, so only the mean of many is a prediction. A state's shares are as the DFT code divides it among the atoms, and another division would give other shares.", "zero_of_the_shifts": "The blank only adds HfO₂ to HfO₂, which should shift nothing, yet its vacuum step lies 0.26 ± 0.05 V from that of the stack with no layer, for an unknown cause. So the zero of these shifts is unsure by about that much, and those from the blank were mostly more negative than the measured ones.", "threshold_shift_of_all_cells_V": {"mean": -0.485, "standard_error": 0.079, "cells": 127, "mean_from_the_stack_with_no_layer": -0.219}, "r2SCAN": {"vacuum_step_hafnia_less_silica_eV": -1.258, "slab_gap_eV": 1.121, "highest_filled_state_shares": {"Si": 0.04, "O": 0.94, "Hf": 0.0, "In": 0.0, "Ca": 0.02}, "lowest_empty_state_shares": {"Si": 0.03, "O": 0.5, "Hf": 0.02, "In": 0.44, "Ca": 0.0}, "threshold_shift_V": -0.764, "largest_force_left_eV_per_angstrom": 1.575, "dopants": {"Ca": {"effective_coordination_number": 3.38, "oxygen_bond_angstrom": 2.247, "share_of_its_oxygens_on_Si": 0.88, "share_of_its_oxygens_on_Hf": 0.12}, "In": {"effective_coordination_number": 4.41, "oxygen_bond_angstrom": 2.128, "share_of_its_oxygens_on_Si": 0.62, "share_of_its_oxygens_on_Hf": 0.38}}, "Si_O_Si_bridges": 39, "oxygens_on_one_Si": 18, "O_O_bonds": 0}, "structure_from_the_learned_potentials": {"cell_angstrom": [10.5, 10.5, 29.0], "elements": "Si O O Si O O Si O O O O O O O O O O O Si Si O Si O O O O Si Si O O Si O O Si Si O Si O Si Si O O O O Si Si O O O O O O O Si Si O O O Si Si Si O O Si O O O Si O O O Si O Hf Hf O Hf O O O Hf O O Hf O O O O O O Hf Hf Hf O O O O Hf O Hf Hf O O Hf Hf O O Hf O Hf Hf O Hf O Hf O Hf O O O O O Hf O O Hf O O O Hf O O O O O O O O O O O Hf O Hf O O O O O In O O In O O In Ca Ca O In O In In", "tags": "1101100101110010011011110110010001000101000001111001001000110110100010101112221221122122211212112222111212211222211211112211221211212112212211121111111111111111111", "positions_angstrom": [[3.667, 0.327, 11.389], [3.536, 6.546, 9.926], [6.627, 9.704, 5.44], [4.509, 8.568, 13.153], [6.774, 8.522, 15.886], [6.718, 4.893, 7.634], [4.509, 2.993, 8.348], [5.884, 2.973, 9.239], [7.6, 8.615, 7.732], [8.132, 5.618, 15.163], [3.485, 4.777, 12.086], [8.92, 9.355, 9.836], [5.556, 5.339, 5.297], [1.045, 4.351, 5.958], [3.749, 9.991, 9.976], [8.348, 3.036, 8.298], [1.243, 9.675, 5.571], [7.86, 4.695, 10.082], [10.236, 6.538, 11.615], [0.204, 8.68, 6.348], [3.544, 9.667, 12.511], [7.156, 4.6, 14.315], [2.265, 1.2, 11.616], [0.051, 7.398, 10.219], [4.457, 6.346, 7.417], [6.457, 3.717, 15.523], [4.183, 6.009, 11.323], [7.862, 9.688, 6.517], [9.864, 2.401, 6.261], [0.843, 3.273, 15.285], [4.021, 10.445, 8.457], [7.293, 3.114, 5.849], [2.915, 6.08, 5.324], [10.046, 2.515, 15.929], [3.371, 5.82, 8.48], [4.822, 3.277, 6.768], [7.117, 3.914, 8.878], [4.298, 8.486, 14.738], [1.555, 5.878, 6.214], [7.333, 6.085, 10.812], [3.652, 4.265, 8.897], [3.831, 10.454, 5.337], [1.917, 5.953, 7.795], [3.85, 1.557, 8.546], [6.113, 4.17, 6.296], [0.745, 0.528, 11.572], [5.792, 5.76, 11.161], [0.41, 10.114, 12.839], [7.723, 3.767, 13.085], [1.891, 1.73, 6.19], [5.171, 9.845, 7.475], [10.303, 1.864, 11.616], [8.015, 0.734, 7.006], [0.844, 2.901, 6.694], [0.036, 8.766, 13.705], [9.223, 9.119, 5.839], [2.683, 10.059, 7.622], [0.941, 3.118, 8.308], [10.439, 8.888, 9.546], [7.476, 8.802, 9.334], [2.395, 0.167, 6.135], [4.013, 7.145, 12.505], [0.354, 7.404, 12.824], [8.362, 2.306, 6.827], [0.789, 10.071, 10.26], [4.749, 7.971, 5.418], [0.517, 7.113, 5.956], [4.431, 6.442, 5.803], [7.261, 7.257, 9.743], [0.293, 8.938, 7.955], [9.166, 3.472, 16.891], [5.069, 9.499, 5.876], [0.543, 9.387, 17.678], [5.944, 1.925, 19.376], [9.224, 0.431, 18.364], [3.757, 9.033, 21.883], [4.875, 7.284, 22.172], [6.24, 0.281, 23.645], [0.291, 5.045, 11.532], [3.756, 5.538, 21.884], [4.872, 0.283, 22.17], [10.244, 0.236, 20.029], [2.405, 10.335, 19.336], [7.538, 9.027, 23.273], [3.757, 2.035, 21.882], [10.242, 7.279, 20.076], [9.008, 5.53, 21.884], [6.284, 2.027, 21.686], [8.682, 0.277, 23.695], [2.6, 6.059, 15.286], [7.149, 7.859, 17.7], [2.29, 9.031, 23.277], [7.674, 4.772, 17.188], [3.433, 3.785, 23.696], [6.526, 3.937, 18.671], [0.417, 3.858, 19.953], [8.682, 3.776, 23.694], [4.872, 3.786, 22.17], [8.687, 7.279, 23.701], [7.535, 2.026, 23.271], [0.796, 8.956, 19.597], [8.948, 8.817, 13.915], [4.522, 3.393, 20.06], [2.287, 2.033, 23.272], [1.969, 0.396, 17.376], [0.991, 3.784, 23.646], [9.009, 9.027, 21.883], [0.963, 5.789, 19.418], [4.104, 4.135, 17.186], [10.126, 7.279, 22.175], [10.122, 3.778, 22.171], [1.038, 9.022, 21.693], [7.538, 5.528, 23.273], [3.314, 0.81, 15.97], [4.023, 8.938, 19.298], [3.439, 7.286, 23.703], [2.266, 2.948, 19.928], [5.558, 9.135, 18.022], [2.257, 7.606, 19.386], [5.228, 1.481, 17.614], [6.286, 9.025, 21.689], [6.245, 7.279, 23.646], [4.816, 2.374, 15.859], [2.155, 2.305, 18.144], [6.241, 3.782, 23.644], [2.287, 5.534, 23.276], [4.821, 7.14, 19.905], [1.034, 2.027, 21.688], [6.105, 8.756, 12.818], [4.953, 9.797, 16.125], [6.285, 5.529, 21.688], [8.398, 9.219, 18.382], [1.035, 5.527, 21.69], [1.058, 5.911, 17.428], [7.816, 1.523, 19.031], [3.433, 0.285, 23.695], [9.007, 2.026, 21.88], [0.961, 8.805, 14.997], [0.996, 7.278, 23.651], [0.992, 0.283, 23.646], [4.926, 0.247, 20.09], [4.823, 5.13, 18.808], [5.959, 6.155, 17.466], [10.123, 0.278, 22.171], [0.034, 1.273, 16.941], [8.52, 6.485, 11.868], [9.242, 1.783, 14.778], [3.541, 3.444, 14.608], [6.426, 9.805, 9.96], [4.084, 5.421, 14.113], [5.725, 0.792, 15.05], [3.206, 9.033, 17.23], [6.692, 0.15, 11.823], [4.934, 1.236, 11.653], [2.739, 4.852, 19.388], [7.428, 7.545, 14.182], [10.197, 3.548, 9.962], [1.838, 3.396, 12.969], [8.507, 6.36, 17.89], [1.8, 7.637, 16.399], [6.08, 5.788, 13.841], [8.448, 1.814, 12.968], [2.178, 4.336, 16.447]]}, "structure_after_r2SCAN": {"cell_angstrom": [10.5, 10.5, 29.0], "elements": "Si O O Si O O Si O O O O O O O O O O O Si Si O Si O O O O Si Si O O Si O O Si Si O Si O Si Si O O O O Si Si O O O O O O O Si Si O O O Si Si Si O O Si O O O Si O O O Si O Hf Hf O Hf O O O Hf O O Hf O O O O O O Hf Hf Hf O O O O Hf O Hf Hf O O Hf Hf O O Hf O Hf Hf O Hf O Hf O Hf O O O O O Hf O O Hf O O O Hf O O O O O O O O O O O Hf O Hf O O O O O In O O In O O In Ca Ca O In O In In", "tags": "1101100101110010011011110110010001000101000001111001001000110110100010101112221221122122211212112222111212211222211211112211221211212112212211121111111111111111111", "positions_angstrom": [[3.913, 0.208, 11.327], [3.518, 6.506, 9.968], [6.627, 9.704, 5.44], [4.924, 8.292, 13.145], [7.542, 8.059, 15.598], [6.718, 4.893, 7.634], [4.509, 2.993, 8.348], [5.881, 2.982, 9.251], [7.6, 8.615, 7.732], [9.004, 5.23, 14.768], [3.738, 4.606, 12.074], [9.089, 9.288, 9.854], [5.556, 5.339, 5.297], [1.045, 4.351, 5.958], [3.94, 9.882, 9.945], [8.348, 3.036, 8.298], [1.243, 9.675, 5.571], [7.887, 4.682, 10.062], [10.362, 6.292, 11.381], [0.204, 8.68, 6.348], [4.182, 9.577, 12.492], [7.959, 4.188, 14.061], [2.443, 0.938, 11.547], [0.039, 7.15, 9.994], [4.457, 6.346, 7.417], [7.484, 3.266, 15.346], [4.246, 5.91, 11.282], [7.862, 9.688, 6.517], [9.864, 2.401, 6.261], [2.021, 2.889, 15.324], [4.021, 10.445, 8.457], [7.293, 3.114, 5.849], [2.915, 6.08, 5.324], [11.218, 2.116, 15.917], [3.371, 5.82, 8.48], [4.822, 3.277, 6.768], [7.117, 3.914, 8.878], [4.855, 8.375, 14.724], [1.555, 5.878, 6.214], [7.397, 6.082, 10.749], [3.652, 4.265, 8.897], [3.831, 10.454, 5.337], [1.917, 5.953, 7.795], [3.85, 1.557, 8.546], [6.113, 4.17, 6.296], [1.023, 0.065, 11.588], [5.852, 5.752, 11.076], [1.204, 9.705, 12.934], [8.321, 3.075, 12.884], [1.891, 1.73, 6.19], [5.171, 9.845, 7.475], [10.257, 1.114, 11.631], [8.015, 0.734, 7.006], [0.844, 2.901, 6.694], [0.542, 8.366, 13.606], [9.223, 9.119, 5.839], [2.683, 10.059, 7.622], [0.941, 3.118, 8.308], [10.532, 8.682, 9.497], [7.599, 8.854, 9.375], [2.395, 0.167, 6.135], [4.192, 6.959, 12.566], [0.594, 7.112, 12.553], [8.362, 2.306, 6.827], [1.074, 9.608, 10.307], [4.749, 7.971, 5.418], [0.517, 7.113, 5.956], [4.431, 6.442, 5.803], [7.322, 7.318, 9.769], [0.293, 8.938, 7.955], [10.188, 3.038, 16.714], [5.069, 9.499, 5.876], [1.719, 8.936, 17.459], [7.028, 1.428, 19.084], [10.296, 0.016, 18.17], [4.882, 8.51, 21.67], [5.999, 6.762, 21.959], [7.364, -0.241, 23.432], [0.271, 4.792, 11.257], [4.88, 5.015, 21.671], [5.997, -0.24, 21.957], [11.262, -0.34, 19.803], [3.469, 9.829, 19.245], [8.663, 8.504, 23.06], [4.882, 1.512, 21.669], [11.346, 6.79, 19.846], [10.132, 5.008, 21.671], [7.408, 1.504, 21.473], [9.807, -0.246, 23.482], [3.805, 5.725, 15.502], [8.156, 7.419, 17.4], [3.414, 8.509, 23.064], [8.692, 4.339, 16.942], [4.558, 3.262, 23.483], [7.638, 3.47, 18.429], [1.613, 3.353, 19.716], [9.807, 3.253, 23.481], [5.997, 3.263, 21.957], [9.812, 6.756, 23.488], [8.659, 1.504, 23.058], [1.89, 8.464, 19.434], [9.44, 8.779, 13.678], [5.647, 2.916, 19.831], [3.412, 1.511, 23.059], [3.139, -0.034, 17.297], [2.116, 3.261, 23.433], [10.134, 8.504, 21.67], [2.091, 5.309, 19.286], [5.242, 3.505, 16.981], [11.251, 6.756, 21.962], [11.247, 3.256, 21.958], [2.163, 8.499, 21.48], [8.662, 5.005, 23.06], [4.469, 0.477, 15.798], [5.1, 8.416, 19.196], [4.563, 6.763, 23.49], [3.448, 2.464, 19.843], [6.627, 8.615, 17.871], [3.366, 7.112, 19.124], [6.612, 0.788, 17.136], [7.41, 8.502, 21.476], [7.37, 6.756, 23.433], [5.812, 2.092, 15.682], [3.45, 1.776, 18.088], [7.366, 3.259, 23.431], [3.411, 5.011, 23.063], [5.941, 6.58, 19.67], [2.158, 1.504, 21.475], [6.509, 8.316, 12.688], [6.006, 9.431, 16.082], [7.41, 5.006, 21.475], [9.418, 8.9, 17.702], [2.16, 5.005, 21.477], [1.903, 5.474, 17.299], [8.885, 1.042, 18.924], [4.558, -0.238, 23.482], [10.131, 1.503, 21.667], [1.386, 7.992, 14.883], [2.12, 6.755, 23.438], [2.116, -0.239, 23.432], [6.028, -0.209, 19.817], [5.971, 4.721, 18.735], [6.962, 5.653, 17.188], [11.248, -0.245, 21.958], [1.229, 0.934, 16.947], [8.65, 6.389, 11.799], [10.532, 1.254, 14.748], [4.634, 3.048, 14.336], [6.674, 9.916, 10.16], [4.83, 5.104, 13.911], [6.814, 0.469, 14.335], [4.346, 8.714, 17.144], [6.514, -0.064, 12.187], [5.039, 1.302, 11.62], [3.889, 4.368, 18.99], [8.107, 7.176, 13.832], [10.177, 3.138, 10.027], [2.924, 2.714, 13.158], [9.496, 5.934, 17.65], [2.653, 7.3, 16.297], [6.826, 5.286, 13.568], [9.07, 1.226, 13.414], [3.249, 4.015, 16.61]]}, "run_times": ["melt and quench of 2 cells with the learned potential PET-MAD, 64 runs (163 atoms): 2,152 to 5,158 s each on 4 vCPUs (AMD EPYC, Intel Xeon).", "r²SCAN relaxation, 127 runs (163 atoms): 127 to 1,056 s each on 16 vCPUs (AMD EPYC, Intel Xeon).", "HSE06 single point, 4 runs (163 atoms): 449 to 488 s each on 16 vCPUs (AMD EPYC)."]}